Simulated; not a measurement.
{"formula": "BaLaAgSe2S", "space_group": "Cmcm", "property": "effective masses", "method": {"name": "r²SCAN+rVV10 without spin–orbit coupling or phonons, as the bare bands' conductivity masses, averaged over each edge's carriers at 300 K", "program": "The DFT code and BoltzTraP2 26.3.1", "known_error": "In our tests against HSE06 with spin–orbit coupling, r²SCAN's mean masses were 8% off for the electrons of 12 semiconductors and 13% off for the holes of nine, which were mostly too light."}, "notes": ["A carrier's mass is the harmonic mean over directions.", "The distance to the next band is the least at one k-point, among the states within 0.1 eV of the edge.", "Coordinates of k are in the reciprocal axes of the conventional cell.", "The remaining notes are on the crystal's structure and ground state.", "r²SCAN+rVV10 puts Cu's and Ag's filled d levels too high, so such a compound's gap is typically 0.6 to 1.1 eV too narrow, and can close."], "values": {"electron_mass_mₑ": 0.7, "electron_masses_by_direction_mₑ": {"along a": 0.5, "along b": 0.77, "along c": 1.0}, "electron_density_of_states_mass_mₑ": 0.72, "effective_density_of_conduction_states_at_300_K_per_cm3": 1.5e+19, "conduction_bottom_at": "zone-boundary point k = (0, 1, 0)", "distance_to_the_next_conduction_band_eV": 0.36, "hole_mass_mₑ": 1.0, "hole_masses_by_direction_mₑ": {"along a": 0.78, "along b": 0.81, "along c": 2.3}, "hole_density_of_states_mass_mₑ": 1.3, "effective_density_of_valence_states_at_300_K_per_cm3": 3.6e+19, "valence_top_at": "Γ", "distance_to_the_next_valence_band_eV": 0.0}, "structure": {"cell": {"a": 4.343, "b": 14.02, "c": 10.804}, "sites": [["Ag", "4c", 0, 0.4732, 0.25], ["Ba", "4c", 0, 0.7399, 0.25], ["La", "4a", 0, 0, 0], ["Se", "8f", 0, 0.3567, 0.0588], ["S", "4c", 0, 0.0755, 0.25]], "relaxed_in": "r²SCAN+rVV10", "starting_structure": "a calculated one from the Open Quantum Materials Database"}, "ground_state": {"method": "r²SCAN+rVV10", "program": "dft", "energy_above_hull_meV_per_atom": 0, "magnetic_order": "none"}, "run_times": {"this_property": ["r²SCAN+rVV10 single point with band energies, 6 runs (12 atoms, 48 k-points): from 10 s (bands at 42 k-points) to 26 s (bands at 320 k-points) on 16 vCPUs (AMD EPYC), summing to 1.8 min.", "BoltzTraP2, band interpolation and Boltzmann transport (12 atoms, 6 bands, 563 irreducible k-points): 18 s on 4 vCPUs (AMD EPYC).", "Together these used 30 vCPU-minutes."]}}